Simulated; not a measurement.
{"formula": "CsPaWO6", "space_group": "Imma", "property": "orbital make-up of the electronic states", "method": {"name": "r²SCAN, with Löwdin's projections of the states", "program": "our DFT code", "known_error": "In our tests on 61 crystals, our DFT code and VASP agreed within 0.05 eV on a centre and 1 point on a share nine times in ten, but another choice of orbitals often changes a share by 10 to 60% of itself, and typically moves a centre by 0.1 eV, or by 0.3 for an early metal's d and 0.7 for a metal's p."}, "notes": ["Our DFT code projects the states on free atoms' orbitals, made orthogonal by Löwdin's method, and our own script averages over energy, so counts and shares are approximate.", "A shell's centre is the mean energy of the middle 80% of its filled states, over all its element's atoms, and its marks are the means around their 10% and 90% points. Its count includes its share of the bonds, so a formally empty shell has one too.", "What a shell has below the lowest energy that is counted, as in the 2s bands of N, O and F, is left out, so its count can be short.", "Energies are from the valence-band top, and states are counted down to −12 eV, or −17 for Cs 5p. A shell may have gaps between its marks, so its centre is a mean and needn't be a level. Weight in a distant band can pull a mark far out, and the centre too.", "In reality the 5f states of Pa are much changed by spin–orbit coupling and by correlation, which are left out, so their figures are only a rough guide.", "The shares of the highest filled and the lowest empty state are means over any states that are degenerate with them. Those within 0.3 eV can differ, since a flatter band nearby can outweigh that state.", "The rest of the states lies in shells that aren't named, such as most elements' outer s, or in no orbital, as between the atoms. Most metals' empty p shells aren't projected on, so their neighbours' counts and shares take in part of that weight.", "The empty d shell of Cs isn't projected on, so the other atoms' shares take in part of that weight.", "The d shell of Pa is wide enough to take in part of the neighbours' states, so its weight in the filled states can be too high.", "These states are calculated without spin–orbit coupling, which would split Cs 5p and W 5d.", "The remaining notes are on the crystal's structure and ground state.", "Few compounds of Pa have been made, so a missing competing phase is likelier than usual.", "Where empty 5f levels set the gap, that in r²SCAN can be far narrower than a hybrid functional's, and we haven't tested it against measurement.", "With spin–orbit coupling a gap in r²SCAN is usually too narrow, so it needn't be nearer the real one than the gap without."], "values": {"filled_shells": {"Cs 5p": {"electrons_per_atom": 6.0, "centre_eV": -6.76, "lower_mark_eV": -6.9, "upper_mark_eV": -6.5}, "Pa 6d": {"electrons_per_atom": 1.6, "centre_eV": -3.02, "lower_mark_eV": -5.1, "upper_mark_eV": -1.4}, "Pa 5f": {"electrons_per_atom": 1.5, "centre_eV": -1.76, "lower_mark_eV": -3.6, "upper_mark_eV": -0.6}, "W 5d": {"electrons_per_atom": 3.0, "centre_eV": -4.27, "lower_mark_eV": -5.7, "upper_mark_eV": -2.6}, "O 2p": {"electrons_per_atom": 4.7, "centre_eV": -2.2, "lower_mark_eV": -4.6, "upper_mark_eV": -0.6}}, "shares_within_0.3_eV_of_the_valence_band_top_percent": {"O 2p": 90, "Pa 5f": 4, "the rest": 6}, "shares_within_0.3_eV_of_the_conduction_band_bottom_percent": {"W 5d": 59, "Pa 5f": 24, "O 2p": 14, "Pa 6d": 1, "the rest": 2}, "shares_of_the_highest_filled_state_percent": {"O 2p": 93, "Pa 5f": 2, "the rest": 5}, "shares_of_the_lowest_empty_state_percent": {"W 5d": 60, "Pa 5f": 27, "O 2p": 11, "the rest": 2}}, "structure": {"cell": {"a": 7.453, "b": 7.91, "c": 10.874}, "sites": [["Cs", "4e", 0, 0.25, 0.6135], ["Pa", "4a", 0, 0, 0], ["W", "4c", 0.25, 0.25, 0.25], ["O", "4e", 0, 0.25, 0.2925], ["O", "4e", 0, 0.25, 0.9236], ["O", "16j", 0.2075, 0.0789, 0.1299]], "relaxed_in": "r²SCAN", "starting_structure": "a calculated one from the Alexandria database"}, "ground_state": {"method": "r²SCAN", "program": "our DFT code", "energy_above_hull_meV_per_atom": 27, "magnetic_order": "none"}, "notes_on_the_results": {"notes": ["The highest energy at which Cs 5p holds most of the states is −6.58 eV, with no empty range between that and the next filled states."]}, "run_times": {"this_property": ["Our DFT code, r²SCAN single point with density of states (18 atoms, 5×5×5 k-mesh, 10×10×10 k-mesh for the density of states): 64 s on 16 vCPUs (Intel Xeon)."]}}